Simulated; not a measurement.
{"formula": "InNb4Te4Se4", "space_group": "R3m", "property": "electric field gradients and quadrupole couplings", "method": {"name": "r²SCAN+rVV10", "program": "dft", "known_error": "In our tests on 74 crystals, none a known magnet or with a U, 83 quadrupole couplings lay typically 10% from the measured ones, but small ones can be far off, and in four salts with nearly degenerate d orbitals Fe's Mössbauer splittings were mostly 1.6 to 3 times too large."}, "notes": ["The gradients are for atoms at rest. Vzz is the tensor's principal value of largest size. A coupling is the size of eQVzz/h, for the isotope's tabulated quadrupole moment Q (Stone, IAEA, INDC(NDS)-0833, 2021). A site's number counts its element's sites in the structure's order.", "Spin–orbit coupling is left out, which can move the gradients at and beside In and Te. In our tests it moved some heavy elements' by next to nothing, and Bi's in Bi₂Se₃ by over half.", "The gradients are those of the magnetic state, whose order, uneven filling of the orbitals or slight distortion can give a site a gradient or an asymmetry that the structure's symmetry forbids. Where it makes a site's atoms differ, the largest is given. An NQR line leaves out the hyperfine field of that order, which would split it.", "The remaining notes are on the crystal's structure and ground state.", "Without a U, the gap in r²SCAN+rVV10 of a compound with moments on an open d shell can be several times too narrow.", "r²SCAN+rVV10 can choose the wrong magnetic order, or give one to a crystal that really has none."], "caution": "The crystal's structure or ground state is in some doubt; see the notes after the results.", "values": {"sites": {"In": {"Vzz_1e21_V_per_m2": -3.29, "asymmetry": 0.0, "Vzz_axis": "along c (towards a neighbouring Te)", "isotope": "115In", "quadrupole_coupling_size_MHz": 61.3, "highest_NQR_line_MHz": 10.2}, "Nb1": {"Vzz_1e21_V_per_m2": -2.76, "asymmetry": 0.0, "isotope": "93Nb", "quadrupole_coupling_size_MHz": 21.4, "highest_NQR_line_MHz": 3.56}, "Nb2": {"Vzz_1e21_V_per_m2": -3.85, "asymmetry": 0.31, "isotope": "93Nb", "quadrupole_coupling_size_MHz": 29.8, "highest_NQR_line_MHz": 4.93}, "Te1": {"Vzz_1e21_V_per_m2": 21.3, "asymmetry": 0.0}, "Te2": {"Vzz_1e21_V_per_m2": 17.1, "asymmetry": 0.07}, "Se1": {"Vzz_1e21_V_per_m2": -2.77, "asymmetry": 0.0}, "Se2": {"Vzz_1e21_V_per_m2": -3.79, "asymmetry": 0.45}}}, "structure": {"cell": {"a": 7.802, "c": 19.55}, "sites": [["In", "3a", 0, 0, 0], ["Nb", "3a", 0, 0, 0.3922], ["Nb", "9b", 0.2074, 0.7926, 0.1954], ["Te", "3a", 0, 0, 0.1372], ["Te", "9b", 0.1847, 0.8153, 0.9468], ["Se", "3a", 0, 0, 0.6261], ["Se", "9b", 0.1685, 0.8315, 0.4497]], "relaxed_in": "r²SCAN+rVV10", "starting_structure": "a calculated one, made by putting other elements into a structure from the Materials Project or the Crystallography Open Database and relaxing it with the learned potential PET-OMat"}, "ground_state": {"method": "r²SCAN+rVV10", "program": "dft", "energy_above_hull_meV_per_atom": 20, "magnetic_order": "ferromagnetic", "kind_of_order_is_decided_in_this_method": false}, "notes_on_the_results": {"notes": ["By Löwdin's projections, In's p orbital along the axis of Vzz holds 0.63 electrons, and the two across it 0.60 each on average. These counts move charge from anions to cations, so they compare only between sites with like neighbours, and to about 0.03 electron. In our tests an imbalance of under 0.2 electron followed the gradient poorly.", "The remaining notes are on the crystal's structure and ground state.", "The crystal's relaxation began in space group F-43m with 13 atoms in the primitive cell, and didn't keep that symmetry.", "The magnetic order is undecided, since the orders that were compared may have ended in different structures or states."]}, "run_times": {"this_property": ["r²SCAN+rVV10 single point with electric field gradients (13 atoms, 128 k-points, spin-polarised): 41 s on 16 vCPUs (AMD EPYC).", "r²SCAN+rVV10 single point (13 atoms, 128 k-points, spin-polarised): 44 s on 16 vCPUs (AMD EPYC).", "Together these used 23 vCPU-minutes."]}}